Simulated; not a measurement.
{"formula": "Mg2AgIn8", "space_group": "P4/mmm", "property": "relaxed structure and formation energy", "method": {"name": "r²SCAN", "program": "dft", "known_error": "On alloys and other crystals with few anions or none in our tests, it missed measured formation enthalpies by 0.05 eV per atom and volumes by 1.5% on average. Its competing phases and elements may have used any of our builds. Put on one zero, their energies agreed within 0.13 meV per atom in nine of ten, but about one magnetic run in fifty ended in another state."}, "notes": ["A learned potential took the relaxation's first steps, and DFT finished it. No distortion of lower symmetry was looked for, except any that an order of spins or orbitals brings, so the crystal may be unstable against one.", "The hull is built from a list of measured and predicted phases of these elements, in the same method. Most of those were relaxed by a learned potential and then loosely by DFT, which in a few left the potential's cell as it was.", "In our tests the cohesive energies of 22 transition metals missed by 0.4 eV per atom on average, and a compound carries its elements' errors in proportion.", "The states at the Fermi level are averaged over about 0.1 eV.", "A label such as In1 counts that element's sites, in the structure's order.", "The formation energy is relative to hcp Mg, fcc Ag and tetragonal In.", "Our list of phases has no other structure of this formula, so none was compared."], "structure": {"cell": {"a": 4.596, "c": 12.707}, "sites": [["Mg", "2g", 0, 0, 0.3235], ["Ag", "1a", 0, 0, 0], ["In", "2e", 0, 0.5, 0.5], ["In", "2h", 0.5, 0.5, 0.3133], ["In", "4i", 0, 0.5, 0.1388]], "relaxed_in": "r²SCAN", "before_relaxation": {"source": "a calculated one from the Alexandria database", "space_group": "P4/mmm", "cell": {"a": 4.743, "c": 12.334}, "sites": [["Mg", "2g", 0, 0, 0.322], ["Ag", "1a", 0, 0, 0], ["In", "2e", 0, 0.5, 0.5], ["In", "2h", 0.5, 0.5, 0.3159], ["In", "4i", 0, 0.5, 0.138]]}}, "values": {"formation_energy_eV_per_atom": -0.042, "energy_above_hull_meV_per_atom": 37, "cohesive_energy_eV_per_atom": 2.36, "band_gap_eV": 0.0, "states_at_fermi_level_per_eV_per_atom": 0.4, "unenhanced_sommerfeld_coefficient_mJ_per_K2_per_mol_of_atoms": 0.93, "density_g_per_cm3": 6.65, "volume_Å3_per_atom": 24.4, "magnetic_order": "none", "dimensions_of_bonding": 3, "is_polar": false, "nearest_neighbours_Å": {"Ag–In": 2.9, "In–In": 3.19, "Mg–In": 3.21}, "neighbours": {"Mg": "12 In (4 at 3.21, 4 at 3.25 and 4 at 3.28 Å) [cuboctahedron]", "Ag": "8 In at 2.90 Å [cube]", "In1": "4 Mg at 3.21 Å and 8 In (4 at 3.25 and 4 at 3.30 Å) [cuboctahedron]", "In2": "8 In (4 at 3.19 and 4 at 3.30 Å) and 4 Mg at 3.25 Å [cuboctahedron]", "In3": "2 Ag at 2.90 Å (105° apart), 7 In (2 at 3.19, 4 at 3.25 and 1 at 3.53 Å) and 2 Mg at 3.28 Å"}, "lowest_mixture_of_other_formulas": [{"formula": "Mg2In5", "space_group": "P4/mbm", "share_of_atoms": 0.636, "formation_energy_eV_per_atom": -0.096, "structure_is_by_analogy": true}, {"formula": "AgIn2", "space_group": "Fm-3m", "share_of_atoms": 0.273, "formation_energy_eV_per_atom": -0.066, "structure_is_by_analogy": true}, {"formula": "In", "share_of_atoms": 0.091}], "energy_above_that_mixture_meV_per_atom": 37}, "notes_on_the_results": {"notes": ["The AgIn₂ in the mixture lies 19 meV per atom below a measured form, which is in space group I4/mcm (COD 1509415).", "The relaxed crystal is itself among the listed phases, one from Alexandria.", "No moments survive from a start with parallel spins."]}, "run_times": {"relaxation_and_ground_state": ["The learned potential PET-MAD, first guess at the structure, which DFT may not use (11 atoms): 12 s on 4 vCPUs (AMD EPYC).", "r²SCAN single point, 4 runs (11 atoms): from 8 s (128 k-points, light settings) to 17 s (324 k-points) on 4 vCPUs (AMD EPYC), summing to 50 s.", "r²SCAN relaxation, 2 runs (11 atoms): 15 s (128 k-points, 8 steps) and 22 s (324 k-points, 10 steps) on 16 vCPUs (AMD EPYC).", "r²SCAN single point with band energies (11 atoms, 243 k-points, bands at 103 k-points): 11 s on 16 vCPUs (AMD EPYC).", "Together these used 17 vCPU-minutes."]}}